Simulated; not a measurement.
{"formula": "Tl2BaTe2", "space_group": "R-3m", "property": "orbital make-up of the electronic states", "method": {"name": "r²SCAN+rVV10, with Löwdin's projections of the states", "program": "our DFT code", "known_error": "In our tests on 61 crystals, our DFT code and VASP agreed within 0.05 eV on a centre and 1 point on a share nine times in ten, but another choice of orbitals often changes a share by 10 to 60% of itself, and typically moves a centre by 0.1 eV, or by 0.3 for an early metal's d and 0.7 for a metal's p."}, "notes": ["Our DFT code projects the states on free atoms' orbitals, made orthogonal by Löwdin's method, and our own script averages over energy, so counts and shares are approximate.", "A shell's centre is the mean energy of the middle 80% of its filled states, over all its element's atoms, and its marks are the means around their 10% and 90% points. Its count includes its share of the bonds, so a formally empty shell has one too.", "Energies are from the valence-band top, and states are counted down to −17 eV. A shell may have gaps between its marks, so its centre is a mean and needn't be a level. Weight in a distant band can pull a mark far out, and the centre too.", "The shares of the highest filled and the lowest empty state are means over any states that are degenerate with them. Those within 0.3 eV can differ, since a flatter band nearby can outweigh that state.", "The rest of the states lies in shells that aren't named, such as most elements' outer s, or in no orbital, as between the atoms. Most metals' empty p shells aren't projected on, so their neighbours' counts and shares take in part of that weight.", "The empty d shell of Ba is projected on for the shares, and not for the counts.", "The d shell of Ba is wide enough to take in part of the neighbours' states, so its weight in the filled states can be too high.", "These states are calculated without spin–orbit coupling, which would split Ba 5p, Te 5p and Tl 6p.", "The remaining notes are on the crystal's structure and ground state.", "The gap in r²SCAN+rVV10 is typically 20 to 30% too narrow, by our tests.", "With spin–orbit coupling a gap in r²SCAN+rVV10 is usually too narrow, so it needn't be nearer the real one than the gap without."], "values": {"filled_shells": {"Tl 6s": {"electrons_per_atom": 1.7, "centre_eV": -5.19, "lower_mark_eV": -7.0, "upper_mark_eV": -1.1}, "Tl 6p": {"electrons_per_atom": 1.3, "centre_eV": null, "lower_mark_eV": null, "upper_mark_eV": -1.2}, "Ba 5p": {"electrons_per_atom": 6.0, "centre_eV": -13.33, "lower_mark_eV": -13.5, "upper_mark_eV": -12.8}, "Te 5s": {"electrons_per_atom": 1.8, "centre_eV": -10.34, "lower_mark_eV": -11.6, "upper_mark_eV": -9.0}, "Te 5p": {"electrons_per_atom": 4.9, "centre_eV": -1.73, "lower_mark_eV": -3.8, "upper_mark_eV": -0.9}}, "shares_within_0.3_eV_of_the_valence_band_top_percent": {"Te 5p": 70, "Tl 6s": 21, "Ba 5d": 4, "Tl 6p": 3, "Te 5s": 1, "the rest": 2}, "shares_within_0.3_eV_of_the_conduction_band_bottom_percent": {"Tl 6p": 42, "Ba 5d": 24, "Te 5p": 12, "Tl 6s": 6, "Te 5s": 5, "the rest": 9}, "shares_of_the_highest_filled_state_percent": {"Te 5p": 73, "Tl 6s": 23, "Te 5s": 1, "the rest": 2}, "shares_of_the_lowest_empty_state_percent": {"Tl 6p": 37, "Ba 5d": 31, "Te 5p": 12, "Te 5s": 6, "Tl 6s": 6, "the rest": 9}}, "structure": {"cell": {"a": 4.854, "c": 28.055}, "sites": [["Tl", "6c", 0, 0, 0.2012], ["Ba", "3a", 0, 0, 0], ["Te", "6c", 0, 0, 0.4066]], "relaxed_in": "r²SCAN+rVV10", "starting_structure": "a calculated one from the Alexandria database"}, "ground_state": {"method": "r²SCAN+rVV10", "program": "our DFT code", "energy_above_hull_meV_per_atom": 19, "magnetic_order": "none"}, "notes_on_the_results": {"notes": ["Part of Tl 6p lies far down, among the s bands, which pull its lower mark down to −10.2 eV, and can pull its centre too, which comes out at −3.52 eV, so neither is given as a value.", "The highest energy at which Ba 5p holds most of the states is −13.15 eV, and the next band begins 1.35 eV above that."]}, "run_times": {"this_property": ["Our DFT code, r²SCAN+rVV10 single point with density of states, 2 runs (5 atoms, 6×6×6 k-mesh, 13×13×13 k-mesh for the density of states): 11 to 15 s each on 16 vCPUs (Intel Xeon).", "Of these, the runs added for the analysis of the shells (methods run: r²SCAN+rVV10) used 2.9 vCPU-minutes.", "Of these, the runs added for the analysis of the band edges (methods run: r²SCAN+rVV10) used 4.0 vCPU-minutes.", "A calculation may also rest on runs that weren't added for it."]}}